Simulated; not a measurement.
{"formula": "TiSnBi", "space_group": "Fddd", "property": "relaxed structure and formation energy", "method": {"name": "r²SCAN", "program": "dft", "known_error": "On compounds other than oxides and halides in our tests, it missed measured formation enthalpies by 0.06 eV per atom and volumes by 1.6% on average. Its competing phases and elements may have used any of our builds. Put on one zero, their energies agreed within 0.13 meV per atom in nine of ten, but about one magnetic run in fifty ended in another state."}, "notes": ["A learned potential took the relaxation's first steps, and DFT finished it. No distortion of lower symmetry was looked for, except any that an order of spins or orbitals brings, so the crystal may be unstable against one.", "The values with spin–orbit coupling rest on a further run, with no atom moved. All the others leave it out. In our tests on four compounds of Pb, formation energies lay 0.12 eV per atom below measured enthalpies on average without the coupling, and 0.03 below with it.", "The hull is built from a list of measured and predicted phases of these elements, in the same method. Most of those were relaxed by a learned potential and then loosely by DFT, which in a few left the potential's cell as it was.", "In our tests the cohesive energies of 22 transition metals missed by 0.4 eV per atom on average, and a compound carries its elements' errors in proportion.", "Without spin–orbit coupling, which lowers free atoms of Tl, Pb, Bi and Po, the cohesive energy is too high.", "The states at the Fermi level are averaged over about 0.1 eV.", "The formation energy is relative to ω-Ti (lower in r²SCAN than its usual form), grey Sn and rhombohedral Bi.", "Our list of phases has no other structure of this formula, so none was compared.", "r²SCAN puts grey tin, the reference for Sn, about 0.1 eV per atom too far below white tin, the metal (against the real difference in Mehl et al., arXiv:2010.07168). So a metal's formation energy can be about 0.1 eV too high for each Sn atom, as our fit to measured intermetallics also finds, with a wide scatter. That changes its energy above the hull only where elemental Sn is a competing phase."], "values": {"formation_energy_eV_per_atom": -0.202, "energy_above_hull_meV_per_atom": 43, "cohesive_energy_eV_per_atom": 3.61, "band_gap_eV": 0.0, "states_at_fermi_level_per_eV_per_atom": 0.46, "unenhanced_sommerfeld_coefficient_mJ_per_K2_per_mol_of_atoms": 1.09, "density_g_per_cm3": 8.98, "volume_Å3_per_atom": 23.14, "magnetic_order": "none", "formation_energy_with_spin_orbit_eV_per_atom": -0.174, "band_gap_with_spin_orbit_eV": 0.0, "states_at_fermi_level_with_spin_orbit_per_eV_per_atom": 0.5, "dimensions_of_bonding": 3, "is_polar": false, "nearest_neighbours_Å": {"Ti–Ti": 2.87, "Ti–Sn": 2.92, "Ti–Bi": 2.98}, "neighbours": {"Ti": "2 Ti at 2.87 Å, 4 Sn (2 at 2.92 and 2 at 3.00 Å) and 4 Bi (2 at 2.98 and 2 at 2.99 Å)", "Sn": "4 Ti (2 at 2.92 and 2 at 3.00 Å), 3 Sn (2 at 3.29 and 1 at 3.31 Å) and 8 Bi (4 at 3.63, 2 at 3.68 and 2 at 3.73 Å)", "Bi": "4 Ti (2 at 2.98 and 2 at 2.99 Å), 3 Bi (1 at 3.14 and 2 at 3.38 Å) and 8 Sn (4 at 3.63, 2 at 3.68 and 2 at 3.73 Å)"}, "lowest_mixture_of_other_formulas": [{"formula": "Ti6Sn5", "space_group": "P6_3/mmc", "share_of_atoms": 0.458, "formation_energy_eV_per_atom": -0.397, "structure_is_from": "the Materials Project"}, {"formula": "Bi", "share_of_atoms": 0.333}, {"formula": "Ti2Sn3", "space_group": "Cmce", "share_of_atoms": 0.208, "formation_energy_eV_per_atom": -0.303, "structure_is_from": "the Materials Project"}], "energy_above_that_mixture_meV_per_atom": 43}, "structure": {"origin_choice": 2, "cell": {"a": 5.66, "b": 9.977, "c": 19.67}, "sites": [["Ti", "16g", 0.125, 0.125, 0.2522], ["Sn", "16f", 0.125, 0.2908, 0.125], ["Bi", "16g", 0.125, 0.125, 0.5453]], "relaxed_in": "r²SCAN", "before_relaxation": {"source": "a calculated one from the Alexandria database", "space_group": "Fddd", "origin_choice": 2, "cell": {"a": 5.697, "b": 9.989, "c": 19.746}, "sites": [["Ti", "16g", 0.125, 0.125, 0.2522], ["Sn", "16f", 0.125, 0.2918, 0.125], ["Bi", "16g", 0.125, 0.125, 0.5451]]}}, "notes_on_the_results": {"notes": ["The relaxed crystal is itself among the listed phases, one built by analogy.", "No lower state came from starting with parallel or opposed spins."]}, "run_times": {"relaxation_and_ground_state": ["The learned potential PET-MAD, first guess at the structure, which DFT may not use (12 atoms): 20 s on 4 vCPUs (AMD EPYC).", "r²SCAN single point, 7 runs (12 atoms): from 13 s (120 k-points, light settings) to 34 s (120 k-points, spin-polarised, light settings) on 4 vCPUs (AMD EPYC), summing to 2.8 min.", "r²SCAN single point, 4 runs: from 10 s (12 atoms, 320 k-points) to 22 s (24 atoms, 60 k-points, spin-polarised, light settings) on 16 vCPUs (AMD EPYC), summing to 60 s.", "r²SCAN relaxation (12 atoms, 160 k-points, 6 steps): 17 s on 16 vCPUs (AMD EPYC).", "r²SCAN single point with band energies (12 atoms, 160 k-points, bands at 147 k-points): 16 s on 16 vCPUs (AMD EPYC).", "r²SCAN single point with density of states (12 atoms, 75 k-points, 600-point k-mesh for the density of states): 14 s on 16 vCPUs (AMD EPYC).", "r²SCAN+SOC single point with density of states (12 atoms, 75 k-points, 600-point k-mesh for the density of states): 38 s on 16 vCPUs (AMD EPYC).", "Together these used 51 vCPU-minutes."]}}